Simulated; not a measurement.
{"formula": "Ba4Sr5", "space_group": "P6_3/mcm", "property": "Bader charges", "method": {"name": "r²SCAN, with Bader's analysis of the density", "program": "our DFT code", "known_error": "In our tests on over 100 crystals, our DFT code's and VASP's mean charges of an element differed by 0.01 e in the median, and by about 0.3 e at most, in perchlorates, where our DFT code's match a calculation with all the electrons."}, "notes": ["Sites are numbered by element in the order of the structure's list, and are given only where an element's atoms differ by 0.05 e or more.", "A range is over the atoms of one site, which the magnetic order or its distortion makes unlike.", "A Bader charge is not an oxidation state: in a salt it's usually smaller, and in an alloy it also counts how the atoms share the space.", "Our own script averages the atoms' charges, and gives any maximum of the density on a bond between two like atoms of a non-metal or metalloid to those atoms.", "Electrons between the atoms, as in an electride, count as an atom's unless the density has a maximum there."], "caution": "The crystal's structure or ground state is in some doubt; see the notes after the results.", "structure": {"cell": {"a": 12.265, "c": 8.404}, "sites": [["Ba", "2b", 0, 0, 0], ["Ba", "6g", 0.3391, 0, 0.25], ["Sr", "4d", "1/3", "2/3", 0], ["Sr", "6g", 0.666, 0, 0.25]], "relaxed_in": "r²SCAN", "starting_structure": "a calculated one from the Alexandria database"}, "values": {"mean_charges_e": {"Ba": 0.36, "Sr": -0.27}, "charges_of_unlike_sites_e": {"Ba1": 0.48, "Ba2": 0.32, "Sr1": {"from": 0.43, "to": 0.5}, "Sr2": {"from": -0.9, "to": -0.65}}, "mean_basin_volumes_Å3": {"Ba": 54.9, "Sr": 65.0}, "electrons_outside_the_atoms_per_formula_unit": 0.12}, "ground_state": {"method": "r²SCAN", "program": "our DFT code", "energy_above_hull_meV_per_atom": 21, "magnetic_order": "ferrimagnetic"}, "notes_on_the_results": {"notes": ["The density has maxima away from the nuclei, whose 0.12 electrons per formula unit belong to no atom.", "The remaining notes are on the crystal's structure and ground state.", "DFT often gives a metal weak moments that the real one lacks, so this one's may not be real.", "In its magnetic order, a distortion strains the crystal by up to 0.5% and shifts atoms by up to 0.04 Å, which is averaged out in the structure that is given."]}, "run_times": {"this_property": ["Our DFT code, r²SCAN single point with Bader charges, with its SCF unconverged (36 atoms, 40 k-points, spin-polarised): 19 min on 16 vCPUs (Intel Xeon).", "Our DFT code, r²SCAN single point with Bader charges (36 atoms, 40 k-points, spin-polarised): 21 min on 32 vCPUs (AMD EPYC).", "Together these used 16 vCPU-hours."]}}